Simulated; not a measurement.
{"material": "amorphous SiO₂/largely crystalline HfO₂ with an oxide layer of 75% Sr and 25% Ca", "family": "dipole layers between amorphous silica and largely crystalline hafnia", "design": {"dopant": "Sr", "codopant": "Ca", "share": 25}, "added_cations_1e14_per_cm2": {"Ca": 1.81, "Sr": 5.44}, "method": "Learned potentials made this structure. NEP89 quenched the two films, and PET-MAD relaxed them, and then, with every mass set to 25 u, melted the middle of the stack at 5000 K, held it at 3200 K for 4.5 ps, cooled it to 1400 K in 9 ps and then to 100 K, and relaxed it. r²SCAN at 500 eV (PAW, Γ point, dipole correction) then relaxed it for up to 12 steps, towards 0.12 eV/Å. Atoms tagged 0 stayed where the potentials put them, and those tagged 2 moved as one body. The undoped stacks' and crystalline oxides' values were calculated beforehand in the DFT code, with the same PAW files. A threshold shift is the vacuum step of a blank, which is the same stack with a layer of HfO₂, less this stack's.", "check_against_measurements": "This method missed its check: for six elements, differences between mean shifts were 0.32 V off, where 0.25 was allowed and predicting no change gives 0.44. That supports a large change's direction, and not its size. The other quantities are unchecked. No measured shift was compared for Ca. Measured with Sr alone, in other stacks: the most negative of five caps of unknown dose (Kirsch et al., Applied Physics Letters, 2008), whose shifts were 0.25 to 0.6 V in size (Sivasubramani et al., VLSI Symposium 2007).", "limits": "There is no silicon channel, gate metal or fixed charge, and the layer was put at the interface by hand. The potentials have no explicit long-range electrostatics. PET-MAD's energies favour large dipoles more than r²SCAN's do, so it probably exaggerates differences between layers. The slab's free faces can set its gap. The melt's height is fixed by an assumed volume for each oxide, which the added thickness mostly repeats.", "note": "This is one small glass. Its step scatters from glass to glass by 0.6 to 1.2 V, depending on the layer, so only the mean of many is a prediction. A state's shares are as the DFT code divides it among the atoms, and another division would give other shares.", "zero_of_the_shifts": "The blank only adds HfO₂ to HfO₂, which should shift nothing, yet its vacuum step lies 0.26 ± 0.05 V from that of the stack with no layer, for an unknown cause. So the zero of these shifts is unsure by about that much, and those from the blank were mostly more negative than the measured ones.", "threshold_shift_of_all_cells_V": {"mean": -1.085, "standard_error": 0.088, "cells": 127, "mean_from_the_stack_with_no_layer": -0.816}, "r2SCAN": {"vacuum_step_hafnia_less_silica_eV": -2.317, "slab_gap_eV": 2.482, "highest_filled_state_shares": {"O": 0.94, "Si": 0.05, "Hf": 0.0, "Ca": 0.0, "Sr": 0.02}, "lowest_empty_state_shares": {"O": 0.4, "Si": 0.0, "Hf": 0.6, "Ca": 0.0, "Sr": 0.0}, "threshold_shift_V": 1.351, "largest_force_left_eV_per_angstrom": 0.094, "dopants": {"Ca": {"effective_coordination_number": 5.05, "oxygen_bond_angstrom": 2.351, "share_of_its_oxygens_on_Si": 0.64, "share_of_its_oxygens_on_Hf": 0.64}, "Sr": {"effective_coordination_number": 5.29, "oxygen_bond_angstrom": 2.52, "share_of_its_oxygens_on_Si": 0.61, "share_of_its_oxygens_on_Hf": 0.68}}, "Si_O_Si_bridges": 40, "oxygens_on_one_Si": 16, "O_O_bonds": 0}, "HSE06_on_that_structure": {"vacuum_step_hafnia_less_silica_eV": -2.491, "slab_gap_eV": 3.522}, "structure_from_the_learned_potentials": {"cell_angstrom": [10.5, 10.5, 29.0], "elements": "O Si Si Si O O O Si O O O O O O O Si O O Si Si O O Si O O Si O O Si O Si O Si O Si O O O Si O O O O O Si Si O O O Si O O O O Si O O Si O O O O O Si O Si O Si Si Si O O O O Hf O O O Hf Hf O Hf O Hf Hf O O Hf O O O O Hf O O O O Hf Hf O O O Hf O O Hf O O O O Hf O Hf Hf O O Hf Hf Hf O O O O O O O O O Hf O O Hf Hf Hf Hf O O O O Hf O O O O Ca O O O O O Sr Sr O Sr Sr Sr O Ca Sr O", "tags": "0001010110010101001110110111000101111000000100001001010101111010110001011212121111122222121211121222222211212221121212112122121111212212112221111111111111111111", "positions_angstrom": [[7.743, 0.365, 5.599], [9.655, 6.299, 8.218], [7.18, 1.645, 6.474], [10.369, 8.553, 12.195], [1.966, 5.513, 5.801], [3.675, 5.351, 11.685], [10.245, 7.582, 7.433], [2.295, 9.194, 10.39], [3.167, 10.408, 11.233], [6.762, 8.245, 5.404], [7.498, 1.3, 8.052], [1.285, 1.625, 11.182], [8.402, 5.485, 7.567], [6.845, 0.339, 12.758], [0.429, 5.288, 8.139], [2.623, 1.282, 11.978], [3.124, 0.401, 6.825], [3.268, 7.054, 7.563], [0.473, 3.785, 13.906], [3.372, 4.056, 12.568], [5.319, 7.366, 12.292], [9.973, 4.476, 5.847], [4.284, 6.805, 11.199], [3.765, 6.224, 15.066], [5.882, 6.712, 7.392], [9.206, 2.742, 11.408], [8.788, 9.079, 11.992], [7.214, 10.143, 10.168], [1.796, 0.036, 7.695], [5.55, 1.588, 6.275], [4.544, 6.226, 8.15], [10.059, 2.971, 12.835], [3.195, 3.532, 8.242], [9.213, 6.687, 9.671], [8.541, 2.065, 16.895], [2.403, 1.031, 13.557], [8.4, 0.755, 15.924], [1.057, 1.199, 8.59], [6.973, 10.341, 8.601], [4.412, 6.795, 5.265], [4.245, 4.676, 7.768], [9.366, 8.758, 5.413], [4.045, 2.17, 8.35], [3.627, 2.587, 11.876], [7.913, 9.271, 5.994], [8.308, 4.665, 6.17], [7.144, 5.593, 5.366], [2.264, 9.379, 8.741], [1.865, 4.251, 13.165], [2.872, 6.86, 5.986], [5.365, 10.351, 8.243], [4.87, 6.45, 9.716], [7.734, 9.245, 7.642], [3.069, 7.859, 10.893], [6.051, 6.814, 5.78], [10.097, 3.036, 10.059], [7.751, 3.126, 6.144], [7.898, 10.416, 11.629], [0.445, 9.182, 13.578], [10.384, 6.978, 12.414], [0.78, 9.144, 10.942], [1.903, 3.441, 7.23], [7.909, 3.63, 11.607], [0.908, 4.65, 6.707], [0.732, 2.684, 15.048], [4.07, 4.677, 15.352], [0.64, 10.018, 6.724], [0.274, 8.526, 6.233], [4.538, 0.976, 7.392], [1.054, 2.368, 9.743], [1.712, 7.989, 5.595], [9.001, 1.122, 11.525], [9.774, 9.396, 18.152], [2.201, 5.761, 21.914], [8.408, 2.458, 19.842], [10.174, 2.265, 21.707], [6.006, 9.172, 15.424], [2.202, 9.261, 21.917], [3.07, 2.139, 19.672], [3.126, 5.941, 19.781], [7.054, 7.473, 20.182], [8.214, 5.728, 19.717], [7.471, 5.373, 14.234], [3.667, 9.26, 23.314], [6.332, 0.517, 22.212], [7.447, 2.268, 21.915], [4.919, 5.766, 21.73], [6.332, 7.515, 22.212], [1.491, 7.565, 20.19], [4.962, 0.514, 23.687], [4.093, 7.696, 19.732], [7.778, 4.017, 23.731], [8.244, 9.043, 19.667], [6.928, 3.929, 20.068], [2.194, 3.972, 20.035], [7.444, 9.266, 21.917], [10.341, 6.458, 16.769], [3.667, 2.259, 23.314], [8.924, 2.265, 23.295], [10.216, 7.515, 23.662], [7.776, 0.518, 23.73], [10.173, 5.764, 21.707], [3.666, 5.76, 23.312], [4.919, 9.265, 21.731], [7.083, 9.286, 18.071], [0.744, 0.312, 18.008], [2.519, 7.509, 23.73], [4.642, 2.654, 18.598], [2.519, 4.01, 23.73], [4.963, 7.511, 23.687], [1.087, 0.51, 22.195], [7.638, 5.421, 17.805], [8.666, 5.557, 15.815], [1.087, 4.01, 22.192], [9.724, 1.849, 18.046], [2.519, 0.51, 23.735], [5.901, 4.11, 18.065], [8.924, 5.764, 23.294], [0.58, 7.548, 18.285], [7.904, 0.504, 20.146], [10.218, 4.012, 23.663], [1.414, 0.58, 20.039], [10.215, 0.515, 23.663], [4.963, 4.014, 23.688], [8.162, 7.506, 15.593], [4.92, 2.267, 21.731], [1.129, 0.307, 16.067], [1.965, 9.138, 18.138], [2.982, 9.2, 19.923], [4.711, 5.343, 18.832], [2.202, 2.259, 21.916], [7.73, 9.262, 16.234], [1.087, 7.511, 22.192], [8.923, 9.264, 23.295], [2.54, 1.762, 15.684], [7.446, 5.765, 21.915], [8.624, 3.408, 16.028], [7.299, 2.283, 17.977], [7.777, 7.515, 23.729], [6.332, 4.016, 22.213], [10.172, 9.265, 21.707], [4.053, 0.326, 19.634], [9.493, 4.128, 19.561], [2.16, 1.895, 17.842], [5.92, 6.972, 14.514], [2.004, 6.105, 18.179], [2.886, 3.8, 16.003], [4.337, 1.088, 15.556], [4.418, 3.992, 13.834], [2.279, 3.469, 9.623], [4.769, 10.108, 13.6], [0.845, 4.1, 17.628], [5.491, 4.379, 16.106], [8.219, 6.165, 11.611], [5.353, 0.509, 17.652], [6.859, 3.112, 13.816], [9.449, 7.258, 19.428], [10.452, 0.723, 14.069], [1.293, 6.988, 14.443], [10.293, 5.067, 14.573]]}, "structure_after_r2SCAN": {"cell_angstrom": [10.5, 10.5, 29.0], "elements": "O Si Si Si O O O Si O O O O O O O Si O O Si Si O O Si O O Si O O Si O Si O Si O Si O O O Si O O O O O Si Si O O O Si O O O O Si O O Si O O O O O Si O Si O Si Si Si O O O O Hf O O O Hf Hf O Hf O Hf Hf O O Hf O O O O Hf O O O O Hf Hf O O O Hf O O Hf O O O O Hf O Hf Hf O O Hf Hf Hf O O O O O O O O O Hf O O Hf Hf Hf Hf O O O O Hf O O O O Ca O O O O O Sr Sr O Sr Sr Sr O Ca Sr O", "tags": "0001010110010101001110110111000101111000000100001001010101111010110001011212121111122222121211121222222211212221121212112122121111212212112221111111111111111111", "positions_angstrom": [[7.743, 0.365, 5.599], [9.655, 6.299, 8.218], [7.18, 1.645, 6.474], [10.374, 8.383, 12.114], [1.966, 5.513, 5.801], [3.745, 5.256, 11.574], [10.245, 7.582, 7.433], [2.286, 9.097, 10.344], [3.258, 10.274, 11.073], [6.762, 8.245, 5.404], [7.498, 1.3, 8.052], [1.379, 1.564, 11.124], [8.402, 5.485, 7.567], [6.985, 0.354, 12.676], [0.429, 5.288, 8.139], [2.776, 1.168, 11.782], [3.124, 0.401, 6.825], [3.268, 7.054, 7.563], [0.573, 3.531, 13.674], [3.463, 3.883, 12.334], [5.236, 7.368, 12.276], [9.973, 4.476, 5.847], [4.262, 6.755, 11.156], [3.897, 6.0, 14.889], [5.882, 6.712, 7.392], [9.209, 2.586, 11.266], [8.816, 8.988, 11.983], [7.172, 10.024, 10.151], [1.796, 0.036, 7.695], [5.55, 1.588, 6.275], [4.544, 6.226, 8.15], [10.039, 2.736, 12.713], [3.195, 3.532, 8.242], [9.206, 6.717, 9.654], [8.795, 1.754, 16.538], [2.611, 0.868, 13.351], [8.726, 0.471, 15.537], [1.057, 1.199, 8.59], [6.973, 10.341, 8.601], [4.412, 6.795, 5.265], [4.245, 4.676, 7.768], [9.366, 8.758, 5.413], [4.045, 2.17, 8.35], [3.792, 2.444, 11.612], [7.913, 9.271, 5.994], [8.308, 4.665, 6.17], [7.144, 5.593, 5.366], [2.264, 9.379, 8.741], [1.932, 3.985, 12.877], [2.872, 6.86, 5.986], [5.365, 10.351, 8.243], [4.909, 6.479, 9.697], [7.734, 9.245, 7.642], [2.974, 7.72, 10.87], [6.051, 6.814, 5.78], [10.151, 3.034, 10.01], [7.751, 3.126, 6.144], [7.974, 10.322, 11.535], [0.483, 8.923, 13.525], [10.398, 6.803, 12.246], [0.783, 9.1, 10.926], [1.903, 3.441, 7.23], [7.883, 3.416, 11.451], [0.908, 4.65, 6.707], [0.915, 2.46, 14.823], [4.209, 4.452, 15.126], [0.64, 10.018, 6.724], [0.274, 8.526, 6.233], [4.538, 0.976, 7.392], [1.097, 2.364, 9.721], [1.712, 7.989, 5.595], [9.098, 0.96, 11.236], [10.032, 9.064, 17.811], [2.495, 5.391, 21.534], [8.643, 2.093, 19.462], [10.468, 1.896, 21.327], [6.243, 8.974, 15.151], [2.496, 8.892, 21.537], [3.334, 1.783, 19.324], [3.351, 5.585, 19.393], [7.294, 7.115, 19.802], [8.456, 5.385, 19.364], [7.554, 5.122, 13.994], [3.961, 8.89, 22.934], [6.626, 0.147, 21.832], [7.741, 1.899, 21.535], [5.213, 5.397, 21.35], [6.626, 7.145, 21.833], [1.748, 7.219, 19.817], [5.256, 0.144, 23.307], [4.337, 7.33, 19.36], [8.072, 3.647, 23.351], [8.49, 8.684, 19.288], [7.167, 3.567, 19.698], [2.43, 3.615, 19.691], [7.738, 8.897, 21.537], [10.507, 6.152, 16.48], [3.961, 1.89, 22.934], [9.218, 1.896, 22.915], [10.51, 7.146, 23.282], [8.07, 0.148, 23.35], [10.467, 5.395, 21.327], [3.96, 5.391, 22.932], [5.213, 8.896, 21.351], [7.365, 8.965, 17.695], [1.005, -0.023, 17.648], [2.813, 7.14, 23.351], [4.895, 2.279, 18.242], [2.813, 3.641, 23.35], [5.257, 7.142, 23.308], [1.381, 0.141, 21.815], [7.843, 5.094, 17.47], [8.811, 5.278, 15.509], [1.381, 3.64, 21.812], [9.968, 1.512, 17.694], [2.813, 0.14, 23.355], [6.133, 3.743, 17.721], [9.218, 5.394, 22.915], [0.817, 7.224, 17.933], [8.136, 0.142, 19.795], [10.512, 3.642, 23.283], [1.682, 0.198, 19.683], [10.509, 0.145, 23.283], [5.257, 3.644, 23.308], [8.375, 7.242, 15.248], [5.214, 1.897, 21.351], [1.406, 0.042, 15.739], [2.224, 8.797, 17.742], [3.233, 8.841, 19.532], [4.936, 4.958, 18.483], [2.496, 1.889, 21.536], [8.012, 9.004, 15.855], [1.381, 7.142, 21.812], [9.217, 8.895, 22.915], [2.778, 1.537, 15.394], [7.74, 5.396, 21.536], [8.827, 3.125, 15.723], [7.533, 1.904, 17.604], [8.071, 7.145, 23.349], [6.626, 3.646, 21.833], [10.466, 8.895, 21.327], [4.308, -0.035, 19.291], [9.72, 3.77, 19.215], [2.386, 1.582, 17.537], [6.034, 6.752, 14.381], [2.229, 5.765, 17.807], [3.056, 3.56, 15.794], [4.594, 0.911, 15.249], [4.487, 3.781, 13.605], [2.297, 3.491, 9.627], [4.938, 9.863, 13.305], [1.014, 3.776, 17.307], [5.66, 4.116, 15.8], [8.261, 5.916, 11.515], [5.578, 0.117, 17.276], [6.875, 2.811, 13.631], [9.7, 6.908, 19.101], [10.624, 0.523, 13.817], [1.432, 6.729, 14.18], [10.432, 4.845, 14.294]]}, "run_times": ["melt and quench of 2 cells with the learned potential PET-MAD, 64 runs (160 atoms): 2,532 to 5,174 s each on 4 vCPUs (AMD EPYC, Intel Xeon).", "r²SCAN relaxation, 127 runs (160 atoms): 103 to 1,049 s each on 16 vCPUs (AMD EPYC, Intel Xeon).", "HSE06 single point, 4 runs (160 atoms): 415 to 643 s each on 16 vCPUs (AMD EPYC)."]}